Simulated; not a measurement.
{"formula": "Zr2Ti3Co2", "space_group": "C2/m", "property": "plasma frequency and Fermi velocity", "method": {"name": "r²SCAN", "program": "The DFT code and BoltzTraP2 26.3.1", "known_error": "In our tests on 28 metals, its plasma frequencies missed the measured ones by 13% in the median and were mostly too high, most of all in the magnets Fe and FeSn, at 1.7 and 2.6 times the measured."}, "notes": ["BoltzTraP2 interpolated the bands from 1274 irreducible k-points. The sums over the Fermi surface are at 300 K, without spin–orbit coupling. The plasma frequency is Drude's, unscreened. All electrons are taken to have one mean free path λ, which isn't calculated. Correlations that make electrons heavier are left out.", "The remaining notes are on the crystal's structure and ground state.", "r²SCAN puts the magnetic metals Cr, Fe and Co too low in energy beside many of their compounds, so one that has been made can seem unstable, most of all where that element is among its competing phases."], "caution": "The crystal's structure or ground state is in some doubt; see the notes after the results.", "values": {"plasma_frequency_eV": 2.98, "rms_fermi_velocity_1e5_m_per_s": 2.36, "resistivity_times_mean_free_path_1e-16_ohm_m2": 14.0, "lowest_plasma_frequency_eV": 2.51, "highest_plasma_frequency_eV": 3.26, "resistivity_times_mean_free_path_along_best_axis_1e-16_ohm_m2": 12.1, "resistivity_times_mean_free_path_along_worst_axis_1e-16_ohm_m2": 18.8}, "structure": {"cell": {"a": 10.333, "b": 3.827, "c": 6.74, "beta": 118.8}, "sites": [["Zr", "4i", 0.3576, 0, 0.2086], ["Ti", "2a", 0, 0, 0], ["Ti", "4i", 0.129, 0, 0.4515], ["Co", "4i", 0.3587, 0, 0.7849]], "relaxed_in": "r²SCAN", "starting_structure": "a calculated one from the Alexandria database"}, "ground_state": {"method": "r²SCAN", "program": "dft", "energy_above_hull_meV_per_atom": 106, "magnetic_order": "none"}, "notes_on_the_results": {"notes": ["The plasma frequency is 3.26 eV along b, 3.11 at 4° from the normal to the ab plane and 2.51 at 4° from a, with a root mean square of 2.98. On their own k-mesh, these sums have 1.02 states per eV and atom at the Fermi level.", "The resistivity times λ is 12.1 × 10⁻¹⁶ Ω m² along b, 12.8 normal to the ab plane and 18.8 along a, with a harmonic mean of 14.0.", "The remaining notes are on the crystal's structure and ground state.", "Started from a learned potential's guess instead, DFT relaxes the crystal into another form, with space group C2/m and 16.75 Å³ per atom, which is 46 meV per atom lower, and which the energy above the hull doesn't count."]}, "run_times": {"this_property": ["r²SCAN single point with band energies, 5 runs (7 atoms, 400 k-points): from 10 s (bands at 186 k-points) to 23 s (bands at 1,274 k-points) on 16 vCPUs, summing to 71 s.", "BoltzTraP2, band interpolation and Boltzmann transport, 3 runs (7 atoms, 7 bands): from 5 s (186 irreducible k-points) to 11 s (1,274 irreducible k-points) on 4 vCPUs (AMD EPYC), summing to 22 s.", "Together these used 20 vCPU-minutes."]}}